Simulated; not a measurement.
{"title": "The residual resistivity of PtSi (MnP type) with Si on sites of Pt, 12.0 for each 100 of all its sites, which is 24% of its Pt sites", "composition, at.%": {"Si": 62.0, "Pt": 38.0}, "the perfect crystal": "PtSi (MnP type), Pnma (62)", "series": ["The residual resistivity of PtSi (MnP type) with Si on sites of Pt", "The residual resistivity of PtSi (MnP type) with defects, about 12 for each 100 of all the crystal's sites", "The residual resistivity of silicides with Si on sites of the other element, about 12 for each 100 of all the crystal's sites"], "method": "The Kubo–Greenwood formula, summed by our own script on the levels and velocities of plane-wave PAW DFT in VASP 6.6.1, in r²SCAN, PBEsol and LDA, all on structures that PBEsol relaxed at 400 eV on 2×2×2 k-points. Each method has one self-consistent run on each cell, on 8 other inequivalent k-points, at 400 eV, with a Gaussian smearing of 0.1 eV and the PBE PAW datasets Si and Pt. The runs have no spin, and no moments were tried. A periodic cell conducts perfectly by itself, so each one's conductivity, as a mean over directions, was summed with an added scattering rate η of 0.1 to 0.5 eV (a Lorentzian's half width), and fitted to 1/(ρ + aη) + cη. The result is the cells' mean ρ, and the extrapolation is our own. The atoms are at rest, so it leaves out phonons, as well as grain boundaries, surfaces, spin–orbit coupling and localisation beyond the cell.", "structures found by": "Three supercells of different shapes each had 100 Si and 100 Pt sites. In each, 24 random Pt atoms were replaced by Si. Each cell was shaken and relaxed on the learned potential PET-MAD, and PBEsol then relaxed its atoms and its cell. The disorder is frozen in, and wasn't annealed. We didn't calculate whether the crystal would hold so much, or would hold it in this form, so a real film may instead have other defects, clusters or a second phase.", "our tests": "We compared about 680 of our results with about 3 defects for each 100 sites, in PBEsol, with the dilute limit by another method and program, which they needn't match exactly. In hosts with ample carriers, about 530 defects with no spin gave a median of 0.99 times that limit, with four fifths between 0.78 and 1.22 times, and all between 0.3 and 2.5. Another 70 weak scatterers, whose limit is under 5 µΩ·cm, gave 0.8 to 2.3 times, and 34 that were run with spin 0.2 to 1.9. In semimetals and other hosts with few carriers, 46 gave 0.1 to 3.3 times. That leaves out the cases that we call unresolved and ten whose guests lay in another place, and no larger amount was compared. The functionals share these errors, so their spread is no bound on them.", "lab check": "This method narrowly passed its lab check on crystals. r²SCAN (or PBEsol, for three with moments) was off by a factor of 1.32 on average, where our limit for passing is 1.35, against the measured residual resistivities of 21 crystals with 2 to 26% of vacancies or solutes. It gave 0.6 to 1.3 times the measured value, but 3.5 times for one nitride whose perfect crystal is unstable. It put in the right order all ten pairs that differ only in amount, and whose measured values differ by over 20%. None had interstitials or exchanged atoms, and none was of NiAl, TiN, Ru, Mo, Rh or Ir.", "doubts": ["Some of these results are doubtful; see the notes after them."], "results": {"r²SCAN": {"the residual resistivity, in µΩ·cm": 217, "the same from each cell alone, µΩ·cm": [272, 197, 183], "the same from η of 0.2 to 0.6 eV, µΩ·cm": 216, "the same for the perfect crystal, which should give zero, µΩ·cm": 2.2, "states at the Fermi level, per eV and atom": 0.26, "the perfect crystal's states there": 0.27}, "PBEsol": {"the residual resistivity, in µΩ·cm": 204, "the same from each cell alone, µΩ·cm": [251, 185, 175], "the same from η of 0.2 to 0.6 eV, µΩ·cm": 202, "the same for the perfect crystal, which should give zero, µΩ·cm": 2.8, "states at the Fermi level, per eV and atom": 0.28, "the perfect crystal's states there": 0.29}, "LDA": {"the residual resistivity, in µΩ·cm": 203, "the same from each cell alone, µΩ·cm": [249, 185, 174], "the same from η of 0.2 to 0.6 eV, µΩ·cm": 201, "the same for the perfect crystal, which should give zero, µΩ·cm": 2.9, "states at the Fermi level, per eV and atom": 0.28, "the perfect crystal's states there": 0.28}}, "the methods' range, as % of their mean": 7, "the resistivity over the number of defects for each 100 of all the sites, µΩ·cm": {"r²SCAN": 18, "PBEsol": 17, "LDA": 17}, "each element's rough share of the states at the Fermi level within the atoms' spheres, in r²SCAN, %": {"Si": 34, "Pt": 66}, "the relaxed cells, in PBEsol": {"density, g/cm³": 9.81, "the perfect crystal's density, g/cm³": 12.4, "swelling over the perfect crystal with as many sites, % by volume (unsure by 0.5 points or more)": 3.8, "the largest principal strain of any cell against the perfect crystal, at equal volumes, % (unsure by up to 2 points)": 6.1, "rms move of the atoms from their sites, Å": 0.41, "shortest and typical distance from an atom of the first element to the nearest of the second, Å": {"Pt–Pt": [2.69, 2.81], "Pt–Si": [2.32, 2.41], "Si–Si": [2.29, 2.41]}}, "the first cell": {"vectors, Å": [[5.289, 3.908, -12.512], [10.899, 7.196, 6.215], [5.468, -14.709, 0.359]], "atoms, Å": [["Si", 11.87, -9.77, -8.73], ["Si", 14.44, -8.13, -9.74], ["Si", 9.17, 4.84, -6.44], ["Si", 7.33, -11.93, 0.58], ["Si", 5.23, 0.96, 1.88], ["Si", 11.2, -7.82, -7.49], ["Si", 13.77, -8.1, -7.46], ["Si", 12.01, -6.13, -8.93], ["Si", 9.3, -7.94, 2.9], ["Si", 14.48, -6.23, -6.23], ["Si", 7.37, -8.04, 0.7], ["Si", 10.78, -9.77, 2.09], ["Si", 13.72, -4.32, -7.42], ["Si", 11.86, -2.35, -8.81], ["Si", 9.85, -4.28, 2.43], ["Si", 15.16, -2.57, -6.83], ["Si", 6.35, -4.54, 0.66], ["Si", 6.36, -2.8, -2.71], ["Si", 9.95, -0.89, -3.52], ["Si", 8.97, -2.79, -0.58], ["Si", 7.26, -0.84, -5.57], ["Si", 11.7, 1.22, -8.83], ["Si", 8.99, -0.89, 2.61], ["Si", 14.64, 1.02, -6.63], ["Si", 6.93, -0.93, 0.54], ["Si", 13.9, 3.05, -7.57], ["Si", 6.27, 0.8, -2.72], ["Si", 9.95, 2.81, -3.83], ["Si", 9.08, 0.78, -0.41], ["Si", 7.2, 2.78, -5.41], ["Si", 11.64, 4.86, -8.51], ["Si", 9.81, 2.77, 2.64], ["Si", 15.02, 4.89, -6.52], ["Si", 7.04, 2.71, 0.08], ["Si", 11.71, -10.0, -2.31], ["Si", 9.85, 6.45, -3.51], ["Si", 9.0, 4.56, -0.39], ["Si", 12.27, -8.26, -5.33], ["Si", 17.01, -6.45, -8.35], ["Si", 9.16, 6.11, 2.72], ["Si", 14.47, 8.56, -6.84], ["Si", 12.2, -8.31, 0.76], ["Si", 16.73, -4.44, -7.2], ["Si", 13.34, -7.21, 4.54], ["Si", 11.9, -6.18, -2.17], ["Si", 15.3, -4.77, -3.45], ["Si", 14.56, -6.66, -0.13], ["Si", 12.3, -4.7, -5.31], ["Si", 16.36, -6.51, -4.65], ["Si", 11.27, -6.56, 3.34], ["Si", 15.17, -4.92, 3.0], ["Si", 15.32, -7.01, 5.78], ["Si", 12.7, -4.59, 0.65], ["Si", 13.28, -4.74, 4.5], ["Si", 12.7, -2.66, -2.21], ["Si", 15.44, -0.76, -3.38], ["Si", 15.15, -2.78, -0.45], ["Si", 12.68, -0.82, -5.83], ["Si", 15.57, -2.76, -4.58], ["Si", 13.16, -2.73, -4.47], ["Si", 11.7, -2.57, 3.46], ["Si", 14.93, -0.65, 2.9], ["Si", 14.62, -3.21, 6.02], ["Si", 12.57, -0.83, 0.71], ["Si", 13.42, -2.72, 1.85], ["Si", 13.74, -1.35, 4.84], ["Si", 11.94, 0.68, -2.54], ["Si", 15.47, 2.6, -3.38], ["Si", 14.68, 0.98, -0.01], ["Si", 12.76, 2.76, -5.3], ["Si", 11.09, 2.62, -1.54], ["Si", 11.71, 0.91, 3.82], ["Si", 4.43, -4.52, -3.77], ["Si", 3.74, -6.66, -0.15], ["Si", 11.83, 2.68, 0.69], ["Si", 5.73, -6.11, -4.94], ["Si", 11.88, 4.56, -2.57], ["Si", 15.4, 6.35, -3.15], ["Si", 14.48, 4.24, -0.53], ["Si", 12.88, 6.3, -5.73], ["Si", 16.29, 4.5, -4.5], ["Si", 12.72, 4.33, 3.92], ["Si", 3.91, -1.19, -3.35], ["Si", 3.65, -2.73, -0.36], ["Si", 12.54, 6.26, 0.61], ["Si", 11.97, 7.99, -2.57], ["Si", 4.53, 3.08, -9.6], ["Si", 3.37, 1.02, -6.85], ["Si", 18.23, -4.78, -5.46], ["Si", 13.55, 8.17, -4.4], ["Si", 19.13, -4.57, -1.49], ["Si", 17.33, -6.73, 3.99], ["Si", 4.34, 2.73, -3.83], ["Si", 4.36, 0.93, -0.31], ["Si", 17.17, -4.73, 0.95], ["Si", 4.86, 0.47, -4.71], ["Si", 17.35, -2.79, -2.93], ["Si", 9.51, -7.93, -9.41], ["Si", 9.15, -10.22, -6.23], ["Si", 17.95, -0.72, -5.67], ["Si", 18.87, -2.66, -4.66], ["Si", 8.36, -8.34, -7.38], ["Si", 6.28, -10.14, -2.2], ["Si", 9.8, -8.38, -3.51], ["Si", 9.28, -10.15, -0.54], ["Si", 6.68, -8.51, -5.26], ["Si", 17.46, 1.01, -2.35], ["Si", 9.99, -4.6, -9.69], ["Si", 9.22, -6.45, -6.3], ["Si", 18.08, 2.87, -5.38], ["Si", 6.13, -6.89, -2.43], ["Si", 10.12, -4.17, -3.54], ["Si", 8.96, -6.28, -0.61], ["Si", 7.42, -4.54, -5.63], ["Si", 5.68, -4.77, -1.56], ["Si", 6.33, -2.37, -8.41], ["Si", 9.72, -0.67, -9.81], ["Si", 9.15, -2.65, -6.85], ["Si", 6.96, -0.66, -12.16], ["Si", 6.39, 1.13, -8.7], ["Si", 8.99, 3.03, -9.98], ["Si", 9.18, 1.06, -6.57], ["Si", 6.36, 2.83, -11.9], ["Si", 8.53, 3.01, -7.69], ["Pt", 7.66, 4.7, -11.13], ["Pt", 11.31, -4.26, -7.52], ["Pt", 8.37, -9.97, 1.74], ["Pt", 10.78, -5.97, 0.97], ["Pt", 10.77, -0.61, -7.49], ["Pt", 8.12, -6.03, 1.83], ["Pt", 13.42, -0.51, -8.17], ["Pt", 10.76, -2.44, -5.16], ["Pt", 5.36, -1.16, -1.28], ["Pt", 8.12, -2.72, -4.32], ["Pt", 8.11, -0.91, -1.89], ["Pt", 10.56, -2.24, 1.3], ["Pt", 11.37, 2.91, -7.2], ["Pt", 7.89, -2.93, 1.69], ["Pt", 10.97, 0.92, -4.96], ["Pt", 5.35, 2.77, -1.54], ["Pt", 8.2, 0.93, -4.2], ["Pt", 8.6, 2.66, -1.83], ["Pt", 10.57, 0.72, 1.53], ["Pt", 10.83, 6.66, -7.01], ["Pt", 7.7, 1.05, 1.75], ["Pt", 13.34, 6.7, -8.14], ["Pt", 11.02, 4.71, -4.9], ["Pt", 10.73, -7.97, -1.16], ["Pt", 8.23, 4.6, -4.16], ["Pt", 13.47, -8.51, -1.45], ["Pt", 10.68, 4.75, 1.33], ["Pt", 7.88, 4.16, 1.81], ["Pt", 11.05, -4.06, -1.23], ["Pt", 13.55, -6.62, -3.94], ["Pt", 13.89, -4.78, -1.45], ["Pt", 16.15, -6.95, 1.81], ["Pt", 16.18, -0.61, -7.83], ["Pt", 13.39, -6.6, 2.02], ["Pt", 10.89, -1.04, -1.23], ["Pt", 13.92, -0.76, -1.42], ["Pt", 15.8, -2.8, 1.97], ["Pt", 16.57, 2.9, -7.28], ["Pt", 16.36, 0.92, -4.95], ["Pt", 13.68, 0.79, -4.23], ["Pt", 13.75, 2.29, -1.77], ["Pt", 10.81, 2.91, 4.98], ["Pt", 13.38, 1.12, 2.04], ["Pt", 3.19, -4.8, -1.59], ["Pt", 10.74, 6.34, -1.19], ["Pt", 13.75, 4.61, -4.17], ["Pt", 13.53, 6.14, -1.68], ["Pt", 5.35, -2.51, -5.0], ["Pt", 10.96, 5.79, 4.53], ["Pt", 13.48, 4.24, 1.69], ["Pt", 2.67, -0.57, -1.28], ["Pt", 15.96, 8.24, -4.61], ["Pt", 16.75, -4.54, -1.45], ["Pt", 5.39, -12.04, -0.95], ["Pt", 2.47, 1.19, -4.63], ["Pt", 8.05, -12.06, -1.76], ["Pt", 10.34, -9.74, -10.7], ["Pt", 16.84, -1.09, -1.39], ["Pt", 10.95, -10.23, -4.69], ["Pt", 5.51, -8.43, -0.63], ["Pt", 7.79, -10.36, -4.15], ["Pt", 8.07, -8.37, -1.81], ["Pt", 10.83, -6.58, -11.03], ["Pt", 16.48, 2.89, -1.06], ["Pt", 8.15, -6.14, -10.36], ["Pt", 8.46, -4.77, -7.81], ["Pt", 10.77, -6.31, -4.44], ["Pt", 7.96, -6.65, -4.16], ["Pt", 8.26, -4.55, -2.08], ["Pt", 10.66, -2.67, -10.9], ["Pt", 5.39, -0.27, -6.98], ["Pt", 7.77, -2.22, -10.54], ["Pt", 8.03, -0.75, -7.95], ["Pt", 5.24, -2.5, 1.5], ["Pt", 6.01, 3.15, -7.54], ["Pt", 7.87, 0.83, -10.57]]}, "notes_on_the_results": {"doubts": ["Even with no defects, the shaken crystal's atoms ended 0.10 Å (rms) from the sites that another functional gave, so the host is unstable, or its structure depends on the functional. Its own distortion is in these values and in the perfect crystal's.", "In our other runs, in r²SCAN, this crystal distorted throughout a point defect's cell, so part of the value may come from the host's own distortion.", "In the relaxation up to 20% of a cell's atoms on sites moved by over 0.6 Å, so the lattice has partly rebuilt itself, and the name says only how it began.", "A cell changed its shape by 6%, which a film's surroundings might not allow.", "A relaxation stopped early, with forces of up to 0.27 eV/Å and pressures of up to 0.3 GPa."]}, "run_times": ["relaxations with the learned potential PET-MAD, and not DFT, 4 runs (200 atoms): 63 to 1,581 s each on 4 vCPUs (AMD EPYC, Intel Xeon).", "PBEsol relaxation, in VASP, 12 runs (200 atoms): 1,197 to 5,144 s each on 32 vCPUs (AMD EPYC, Intel Xeon).", "r²SCAN single point with optical matrix elements, in VASP, 6 runs (200 atoms): 1,294 to 2,927 s each on 32 vCPUs (AMD EPYC, Intel Xeon).", "PBEsol single point with optical matrix elements, in VASP, 6 runs (200 atoms): 803 to 2,095 s each on 32 vCPUs (AMD EPYC, Intel Xeon).", "LDA single point with optical matrix elements, in VASP, 6 runs (200 atoms): 789 to 1,967 s each on 32 vCPUs (AMD EPYC, Intel Xeon)."]}